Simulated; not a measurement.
{"formula": "CuAl2O4", "space_group": "Fd-3m", "property": "core-level shift in X-ray photoemission", "of": {"line": "Cu 2p", "reference": "copper, in space group 225"}, "method": {"name": "r²SCAN without spin–orbit coupling, with a core electron lifted to the Fermi level on one atom in a supercell of 56 atoms, and the valence electrons relaxed (ΔSCF). Our own script subtracts the reference crystal's result", "program": "VASP 6.6.1", "known_error": "Our only tests on magnets were ten lines of Fe, Co, Ni, NiO, Co₃Sn₂S₂, CuBi₂O₄ and VN (to which r²SCAN gives moments), of which divalent Cu's lay 1.5 eV below the measured one, and the others from 0.7 below to 0.4 above, while in ionic oxides without moments most lines were about 1 eV too high."}, "notes": ["A positive shift is a higher binding energy than the reference's. The initial-state part is from the level's depth in the ground state, and the screening part is positive where the hole is screened less well than in the reference. Satellites, vibrations and surfaces are left out.", "The level's depth is from the crystal's own cell, and the screening part from two runs of the supercell with the same settings, with the hole and without. There the hole's atom is a species of its own, and the others may have softer PAW files.", "The reference was calculated at its measured structure.", "The remaining notes are on the crystal's structure and ground state.", "A real form can lie above another if it is made at high pressure or temperature. DFT can also misrank two forms, as r²SCAN puts rutile above anatase, and hcp Co above bcc.", "Without a U, r²SCAN can turn an insulating oxide or halide with moments into a metal.", "r²SCAN can give a metal moments that are too large, or that the real one lacks, and can choose the wrong order."], "caution": "Some of these results are doubtful; see the notes after them.", "structure": {"origin_choice": 2, "cell": {"a": 8.081}, "sites": [["Cu", "8a", 0.125, 0.125, 0.125], ["Al", "16d", 0.5, 0.5, 0.5], ["O", "32e", 0.2643, 0.2643, 0.2643]], "relaxed_in": "r²SCAN", "starting_structure": "a calculated one from the Materials Project"}, "values": {"binding_energy_from_the_fermi_level_eV": 929.82, "binding_energy_shift_eV": -2.88, "initial_state_part_eV": -0.48, "screening_part_eV": -2.4, "counted_from": "the Fermi level", "reference_counted_from": "the Fermi level"}, "ground_state": {"method": "r²SCAN", "program": "our DFT code", "energy_above_hull_meV_per_atom": 74, "magnetic_order": "antiferromagnetic", "kind_of_order_is_decided_in_this_method": false}, "notes_on_the_results": {"notes": ["The spins were started in the crystal's antiferromagnetic order. The reference, copper, is calculated with no moments allowed, so any shift includes what the moments themselves do. The calculated moment on Cu, if it is real, would split the line into a multiplet. That is left out, since the level is averaged over both spins, so a spectrum's tallest peak may lie elsewhere. The hole changes its atom's valence moment from 0.7 to 0.0 μB. A real line then has satellites, and this is the energy of its best screened part.", "A magnetic oxide or halide that has no gap here may be a false metal, whose orbitals can rearrange throughout the supercell once the hole lowers the symmetry, and so make the hole too cheap. A cell of 14 atoms gives the same cost within 0.1 eV, which shows no sign of such a rearrangement. It doesn't tell whether the real crystal has a gap.", "The remaining notes are on the crystal's structure and ground state.", "Another structure of this formula, one from the Materials Project in space group Cm, lies 8 meV per atom below the crystal.", "The magnetic order is undecided, since the lowest states are too close to rank with confidence.", "A distortion to a lower symmetry strains the crystal by up to 1.9% and shifts atoms by up to 0.05 Å, which is averaged out in the structure that is given."]}, "run_times": {"this_property": ["VASP, r²SCAN ground state with its core levels, 2 runs: 18 s (1 atom, 26×26×26 k-mesh) and 3.2 min (14 atoms, 9×9×9 k-mesh, spin-polarised) on 16 vCPUs (AMD EPYC).", "VASP, r²SCAN ΔSCF core-level binding energy from a ground state and a core-hole run, 3 runs: from 88 s (14 atoms, 6×6×6 k-mesh, spin-polarised) to 35 min (56 atoms, 54 k-points, spin-polarised) on 16 vCPUs, summing to 41 min.", "Together these used 12 vCPU-hours.", "Its runs, timed or not, include those on its reference."]}}